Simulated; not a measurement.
{"formula": "NaZn2(HPO4)(PO4)", "space_group": "P-1", "property": "Seebeck coefficient against doping and temperature", "of": {"carriers": "holes"}, "method": {"name": "Boltzmann equation at a constant relaxation time, on r²SCAN's bands with spin–orbit coupling", "program": "The DFT code and BoltzTraP2 26.3.1", "known_error": "In our only tests with gaps over 1 eV in r²SCAN, on three oxides and TiCoSb, whose gaps reach 2.2 eV, it fell short of all 14 measured coefficients, typically by a third. Our checks add no k-points between the lines that a note describes, so a value can occasionally be off by several times what they show, above all where many bands cross near an edge, as in a supercell."}, "notes": ["Each mass is that of one parabolic band with as many holes and the same conductivity or Seebeck coefficient.", "The values without an axis are for grains of all orientations side by side. In so low a symmetry the axes are the conductivity's principal ones, which are found anew at each doping and temperature.", "While one sign of carrier conducts, the coefficient depends on how the relaxation time changes with energy, and not on its length. The second set of values has scattering in proportion to the density of states, which in doped crystals missed measurements by more, nearly always falling short, and sometimes had the wrong sign.", "Doping only moves the Fermi level in the static crystal's bands, which is crude at 10²¹ per cm³. Phonon drag and polarons are left out, and whether the crystal can be so doped or so heated isn't calculated.", "The remaining notes are on the crystal's structure and ground state.", "The gap in r²SCAN is typically 20 to 30% too narrow, by our tests."], "caution": "Some of these results are doubtful; see the notes after them.", "structure": {"cell": {"a": 5.107, "b": 8.599, "c": 8.774, "alpha": 96.76, "beta": 100.57, "gamma": 106.01}, "sites": [["Na", "2i", 0.0881, 0.3126, 0.3073], ["Zn", "2i", 0.1729, 0.8826, 0.1071], ["Zn", "2i", 0.2759, 0.3874, 0.7386], ["H", "2i", 0.4164, 0.9292, 0.6244], ["P", "2i", 0.3436, 0.7436, 0.4194], ["P", "2i", 0.408, 0.25, 0.06], ["O", "2i", 0.0896, 0.5937, 0.3469], ["O", "2i", 0.2244, 0.1153, 0.1297], ["O", "2i", 0.2258, 0.2376, 0.8911], ["O", "2i", 0.2941, 0.814, 0.5834], ["O", "2i", 0.3078, 0.7719, 0.9487], ["O", "2i", 0.368, 0.8804, 0.3205], ["O", "2i", 0.3881, 0.3049, 0.551], ["O", "2i", 0.4394, 0.4133, 0.1619]], "relaxed_in": "r²SCAN", "starting_structure": "a measured one from the Crystallography Open Database"}, "values": {"net_doping_per_cm3": [1e+18, 1e+19, 1e+20, 1e+21], "seebeck_coefficient_microvolt_per_K": {"300 K": [735, 537, 338, 140], "600 K": [788, 589, 391, 192], "900 K": [825, 627, 429, 231]}, "seebeck_coefficient_with_scattering_by_density_of_states_microvolt_per_K": {"300 K": [721, 523, 324, 124], "600 K": [772, 573, 375, 175], "900 K": [810, 611, 413, 215]}, "seebeck_coefficient_by_axis_microvolt_per_K": {"best conducting": {"300 K": [728, 529, 330, 128], "600 K": [771, 573, 374, 173], "900 K": [803, 604, 406, 206]}, "second": {"300 K": [748, 549, 351, 158], "600 K": [810, 611, 413, 216], "900 K": [847, 649, 450, 253]}, "third": {"300 K": [745, 547, 349, 156], "600 K": [806, 608, 410, 213], "900 K": [861, 663, 465, 270]}}, "conductivity_over_relaxation_time_1e18_per_ohm_m_s": {"300 K": [0.0033, 0.033, 0.32, 2.8], "600 K": [0.0021, 0.021, 0.2, 1.8], "900 K": [0.0015, 0.015, 0.15, 1.4]}, "conductivity_over_relaxation_time_by_axis_1e18_per_ohm_m_s": {"best conducting": {"300 K": [0.0061, 0.061, 0.6, 5.1], "600 K": [0.0035, 0.035, 0.34, 3.0], "900 K": [0.0023, 0.023, 0.22, 2.0]}, "second": {"300 K": [0.0033, 0.033, 0.32, 2.9], "600 K": [0.0024, 0.024, 0.24, 2.2], "900 K": [0.0019, 0.019, 0.19, 1.8]}, "third": {"300 K": [0.0005, 0.005, 0.049, 0.45], "600 K": [0.00035, 0.0035, 0.035, 0.32], "900 K": [0.00028, 0.0028, 0.028, 0.27]}}, "fermi_level_below_the_valence_band_top_eV": {"300 K": [-0.17, -0.11, -0.05, 0.02], "600 K": [-0.39, -0.28, -0.16, -0.03], "900 K": [-0.63, -0.45, -0.27, -0.09]}, "conductivity_mass_in_electron_masses": {"300 K": [8.6, 8.6, 8.7, 10], "600 K": [14, 14, 14, 15], "900 K": [19, 19, 19, 21]}, "seebeck_mass_in_electron_masses": {"300 K": [6.5, 6.5, 6.4, 5.5], "600 K": [4.9, 4.9, 4.8, 4.5], "900 K": [4.4, 4.4, 4.3, 4.2]}, "highest_power_factor_over_relaxation_time_1e10_W_per_m_K2_s": {"300 K": 6.1, "600 K": 6.8, "900 K": 7.2}, "doping_at_that_power_factor_per_cm3": {"300 K": 6e+20, "600 K": 1e+21, "900 K": 1e+21}, "seebeck_coefficient_at_that_power_factor_microvolt_per_K": {"300 K": 189, "600 K": 196, "900 K": 231}, "gap_of_these_bands_eV": 4.72}, "ground_state": {"method": "r²SCAN", "program": "dft", "energy_above_hull_meV_per_atom": 0, "magnetic_order": "none"}, "notes_on_the_results": {"notes": ["The holes are so heavy that they may hop rather than move in bands, which the calculation assumes.", "The bands have a gap of 4.72 eV, against a gap of 4.72 eV without spin–orbit coupling.", "Within 0.3 eV of their top, the valence bands have maxima at a point near k = (−0.35, 0.25, 0.38) (2 valleys), at the zone-boundary point k = (−0.5, 0.5, 0.5) (one valley, 0.09 eV lower), at the zone-boundary point k = (0.5, 0, 0) (one valley, 0.18 eV lower), at the zone-boundary point k = (0.5, 0, 0) (one valley, 0.23 eV lower) and further off at other points. Here k is in the reciprocal axes of the conventional cell. Valleys with a barrier of under 15 meV between them count as one. Where two bands cross, the interpolation can make the crossing look like a valley.", "The sums count the calculated bands' states within 1.2 eV of the band edges, with BoltzTraP2's limit on the Fermi function's argument (fd._FD_XMAX) set to 60. For the second set, our script finds the mean squared velocity at each energy in bins of 0.005 meV, on up to eight randomly shifted k-meshes.", "BoltzTraP2 interpolated the bands from 470 k-points that symmetry leaves distinct, and misses further points near the edges by about 2 meV. The crystal's lattice planes lie up to 8.5 Å apart, so each k-point near a band edge was put on a line of 12 across the zone, at right angles to those planes. As a check, the sums were repeated with lines of half as many, and with a Fourier series that is smoother from one line to the next, each time with other random shifts. That changes the given tables of Seebeck coefficients and conductivities by 2% or less, with a coefficient's size taken as at least 86 μV/K and at most 500.", "The highest power factor is sought among the dopings of 10¹⁷ to 10²¹ per cm³ that give the coefficient the carriers' own sign, and leave the Fermi level within 0.5 eV of the gap. At 900 K it is still rising at one of those limits."]}, "run_times": {"this_property": ["r²SCAN+SOC single point with band energies, 3 runs (28 atoms, 36 k-points): from 18 s (bands at 7 k-points) to 70 s (bands at 93 k-points) on 16 vCPUs (AMD EPYC), summing to 2.4 min.", "r²SCAN+SOC single point with band energies, 2 runs (28 atoms, 36 k-points, bands at 176 k-points): 7.2 to 10 min each on 16 vCPUs (Intel Xeon).", "BoltzTraP2, band interpolation and Boltzmann transport, 3 runs (28 atoms, 15 bands): from 30 s (257 irreducible k-points) to 39 s (470 irreducible k-points) on 4 vCPUs, summing to 1.7 min.", "BoltzTraP2, band interpolation and search for valleys (28 atoms, 15 bands, 124 irreducible k-points): 3 s on 4 vCPUs (Intel Xeon).", "Together these used 5.4 vCPU-hours."]}}